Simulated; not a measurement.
{"formula": "Bi2Sn2O7", "space_group": "Fd-3m", "property": "Mössbauer parameters", "of": {"nucleus": "119Sn"}, "method": {"name": "r²SCAN", "program": "dft", "known_error": "In our tests its isomer shifts missed 27 measured ones by 0.12 mm/s on average, and its splittings were typically a quarter off, and too large for tin(II)."}, "notes": ["The parameters are for atoms at rest. The splitting has the sign of eQVzz, for the excited nucleus's tabulated quadrupole moment Q of −132 mb (Stone, IAEA, INDC(NDS)-0833, 2021).", "The isomer shift is against CaSnO₃ or SnO₂, from the density at the nucleus by a straight line that is fitted to measured shifts. How well it ranks similar crystals hasn't been tested.", "Spin–orbit coupling is left out, which can move the gradients at and beside Bi and Sn. In our tests it moved some heavy elements' by next to nothing, and Bi's in Bi₂Se₃ by over half.", "The remaining notes are on the crystal's structure and ground state.", "A real form can lie above another if it is made at high pressure or temperature. DFT can also misrank two forms, as r²SCAN puts rutile above anatase, and hcp Co above bcc.", "With spin–orbit coupling a gap in r²SCAN is usually too narrow, so it needn't be nearer the real one than the gap without."], "caution": "The crystal's structure or ground state is in some doubt; see the notes after the results.", "structure": {"origin_choice": 2, "cell": {"a": 10.625}, "sites": [["Bi", "16c", 0, 0, 0], ["Sn", "16d", 0.5, 0.5, 0.5], ["O", "8a", 0.125, 0.125, 0.125], ["O", "48f", 0.4191, 0.125, 0.125]], "relaxed_in": "r²SCAN", "starting_structure": "a calculated one from the Materials Project"}, "values": {"sites": {"Sn": {"isomer_shift_mm_per_s": 0.12, "quadrupole_splitting_mm_per_s": -0.51, "Vzz_1e21_V_per_m2": 6.17, "asymmetry": 0, "Vzz_axis": "along ⟨111⟩"}}}, "ground_state": {"method": "r²SCAN", "program": "dft", "energy_above_hull_meV_per_atom": 22, "magnetic_order": "none"}, "notes_on_the_results": {"notes": ["By Löwdin's projections, Sn's valence shell holds 0.84 s and 1.49 p electrons, of which the p orbital along the axis of Vzz holds 0.48 electrons, and the two across it 0.51 each on average. These counts move charge from anions to cations, so they compare only between sites with like neighbours, and to about 0.03 electron. So small an imbalance says little about the gradient. In a few test crystals an s electron was worth about +3.6 mm/s of shift, and a p electron −0.4.", "The remaining notes are on the crystal's structure and ground state.", "The crystal lies 22 meV per atom above another structure of this formula, one from OQMD in space group Cc.", "Without spin–orbit coupling, a wide gap in r²SCAN of an oxide of Bi is typically within about 10% of the measured edge of absorption."]}, "run_times": {"this_property": ["r²SCAN single point with electric field gradients (22 atoms, 5×5×5 k-mesh): 15 s on 4 vCPUs (Intel Xeon).", "r²SCAN single point (22 atoms, 5×5×5 k-mesh): 14 s on 4 vCPUs (Intel Xeon).", "Together these used 1.9 vCPU-minutes."]}}